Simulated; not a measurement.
{"formula": "Li2S", "space_group": "Fm-3m", "property": "relaxed structure and ground state", "method": {"name": "revPBE", "program": "dft", "in_general": "The crystal is relaxed with density functional theory in a plane-wave PAW code, using revPBE, a GGA functional, with spin. DFT starts from a learned potential's guess (PET-MAD or PET-OMat) where that lies near the starting structure, and from the starting structure too where the guess goes far. A few collinear magnetic orders are tried wherever a moment survives, and the relaxation keeps the starting symmetry unless such an order lowers it. All this is at 0 K, for perfectly ordered crystals, without zero-point energy, spin–orbit coupling, a Hubbard U or long-range dispersion forces."}, "values": {"volume_Å3_per_atom": 16.05, "density_g_per_cm3": 1.58, "formation_energy_eV_per_atom": -1.307, "band_gap_eV": 3.54, "least_direct_gap_eV": 4.2, "magnetic_order": "none"}, "structure": {"cell": {"a": 5.776}, "sites": [["Li", "8c", 0.25, 0.25, 0.25], ["S", "4a", 0, 0, 0]], "relaxed_in": "revPBE", "starting_structure": "a measured one from the Crystallography Open Database", "before_relaxation": {"space_group": "Fm-3m", "cell": {"a": 5.723}, "sites": [["Li", "8c", 0.25, 0.25, 0.25], ["S", "4a", 0, 0, 0]]}}, "measured": ["Measured at an unlisted temperature: a = 5.723 Å (Solid State Ionics, Proc. Symp. A2 Int. Conf. Adv. Mater. 1991, 325, 1992; COD 1539542). The relaxed volume is 2.8% larger."], "notes_on_the_results": {"notes": ["Relaxed Li₂S: space group Fm-3m, 3 atoms in the primitive cell, 16.05 Å³ per atom, 1.58 g/cm³", "Neighbours: Li has 4 S at 2.50 Å [LiS₄ tetrahedron]. S has 8 Li at 2.50 Å [SLi₈ cube]. The shortest Li–Li distance is 2.89 Å.", "Formation energy: −1.307 eV per atom, from bcc Li (space group Im-3m) and orthorhombic S₈ (space group Fddd).", "Magnetism: no moments survive from a start with parallel spins.", "Band gap (revPBE): 3.54 eV, indirect, from Γ to X. The least direct gap is 4.20 eV, at Γ."]}, "run_times": {"this_calculation": ["revPBE single point, 2 runs (3 atoms): 3 s (6×6×6 k-mesh, spin-polarised) and 3 s (9×9×9 k-mesh) on 4 vCPUs (Intel Xeon).", "revPBE relaxation (3 atoms, 6×6×6 k-mesh, 4 steps): 4 s on 4 vCPUs (Intel Xeon).", "revPBE single point with band energies, 2 runs (3 atoms, 6×6×6 k-mesh): 3 s (bands at 6 k-points) and 4 s (bands at 46 k-points) on 4 vCPUs (Intel Xeon).", "Together these used 68 vCPU-seconds."]}}